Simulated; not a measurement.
{"formula": "ScGa", "space_group": "Pm-3m", "property": "orbital make-up of the electronic states", "method": {"name": "r²SCAN, with Löwdin's projections of the states", "program": "our DFT code", "known_error": "In our tests on 61 crystals, our DFT code and VASP agreed within 0.05 eV on a centre and 1 point on a share nine times in ten, but another choice of orbitals often changes a share by 10 to 60% of itself, and typically moves a centre by 0.1 eV, or by 0.3 for an early metal's d and 0.7 for a metal's p."}, "notes": ["Our DFT code projects the states on free atoms' orbitals, made orthogonal by Löwdin's method, and our own script averages over energy, so counts and shares are approximate.", "A shell's centre is the mean energy of the middle 80% of its filled states, over all its element's atoms, and its marks are the means around their 10% and 90% points. Its count includes its share of the bonds, so a formally empty shell has one too.", "Energies are from the Fermi level, and states are counted down to −17 eV. A shell may have gaps between its marks, so its centre is a mean and needn't be a level. Weight in a distant band can pull a mark far out, and the centre too.", "Densities of states are of both spins, and are converged to about 5%, except beside narrow peaks and in dips. Those at the Fermi level are averaged over about 0.1 eV, so beside a steep edge they take in its tail.", "The rest of the states lies in shells that aren't named, such as most elements' outer s, or in no orbital, as between the atoms. Most metals' empty p shells aren't projected on, so their neighbours' counts and shares take in part of that weight.", "The d shell of Sc is wide enough to take in part of the neighbours' states, so its weight in the filled states and at the Fermi level can be too high."], "values": {"filled_shells": {"Sc 3d": {"electrons_per_atom": 1.9, "centre_eV": -2.06, "lower_mark_eV": -6.0, "upper_mark_eV": -0.3}, "Ga 4s": {"electrons_per_atom": 1.2, "centre_eV": -6.85, "lower_mark_eV": -8.6, "upper_mark_eV": -3.6}, "Ga 4p": {"electrons_per_atom": 2.4, "centre_eV": -2.81, "lower_mark_eV": -6.5, "upper_mark_eV": -1.0}}, "states_at_the_fermi_level_per_eV_per_atom": 0.39, "mean_states_per_eV_per_atom_in_ranges_from_the_fermi_level": {"−1.5 to 0 eV": 0.45, "−0.3 to 0 eV": 0.37, "0 to 0.3 eV": 0.41, "0 to 1.5 eV": 1.11}, "shares_at_the_fermi_level_percent": {"Sc 3d": 73, "Ga 4p": 15, "Ga 4s": 5, "the rest": 7}, "states_at_the_fermi_level_per_eV_per_atom_of_its_element": {"Sc 3d": 0.58, "Ga 4s": 0.038, "Ga 4p": 0.12}}, "structure": {"cell": {"a": 3.339}, "sites": [["Sc", "1a", 0, 0, 0], ["Ga", "1b", 0.5, 0.5, 0.5]], "relaxed_in": "r²SCAN", "starting_structure": "a guess, made by putting other elements into another crystal's structure, and relaxing or resizing it with learned potentials"}, "ground_state": {"method": "r²SCAN", "program": "our DFT code", "energy_above_hull_meV_per_atom": 52, "magnetic_order": "none"}, "notes_on_the_results": {"notes": ["Within 1.5 eV of the Fermi level the density of states, per eV and atom and averaged over about 0.1 eV, is highest (1.79) at +0.75 eV. Within 1.5 eV of the Fermi level it is lowest (0.36) at −0.10 eV.", "The remaining notes are on the crystal's structure and ground state.", "The crystal lies 52 meV per atom above another structure of this formula, a measured one (COD 2310243) in space group Cmcm."]}, "run_times": {"this_property": ["Our DFT code, r²SCAN single point with density of states (2 atoms, 11×11×11 k-mesh, 20×20×20 k-mesh for the density of states): 9 s on 4 vCPUs (Intel Xeon)."]}}